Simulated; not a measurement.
{"formula": "Sr3CaFe4O12", "space_group": "Amm2", "property": "surface energy and work function", "of": {"face": "(0 1 1)", "terminations": ["half a plane of O, with SrCaFe2O2 at 1.34 Å, 4 O at 2.67 Å and Sr2Fe2O at 4.02 Å beneath it as cut", "half a plane of O, with O at 1.26 Å beneath it as cut"]}, "method": {"name": "r²SCAN on a slab", "program": "dft", "known_error": "In our r²SCAN tests on four faces of Fe and Ni, work functions were 0.25 to 1.0 eV too low, and Fe's mean surface energy matched measurement; other magnets' are untested."}, "notes": ["The slab was started in the crystal's magnetic order, and no other was tried at the face.", "The surface stress is rough: in our test on one face of a metal, it went from 0.8 to 1.9 N/m with the mesh and the thickness.", "The moments are sizes, for each element's outermost atoms, however deep those lie. Each is within a sphere whose radius is about 0.4 of its atom's shortest bond, so a change in that bond at the face changes the value by that alone.", "The cut leaves half of one plane on each side, and a face that ends in a whole plane can have very different values.", "The slab's two sides differ, so its energy and stress are their means, and any pair of numbers is in the order of the terminations.", "The slab's atoms weren't shaken in DFT, so any distortion that orders the orbitals at the face may have been missed. In our tests with a U on six faces whose ions have a choice of orbitals, shaking lowered two surface energies, by 12 and 23%.", "The slab is bare and stoichiometric. A learned potential (PET-OMat) chose its cut and starting positions, from which r²SCAN relaxed it, with its middle held. A reconstruction may have been missed, and no other thickness was tried.", "The remaining notes are on the crystal's structure and ground state.", "Without a U, r²SCAN can turn an insulating oxide or halide with moments into a metal.", "r²SCAN can give a metal moments that are too large, or that the real one lacks, and can choose the wrong order."], "caution": "Some of these results are doubtful; see the notes after them.", "values": {"mean_surface_energy_J_per_m2": 1.09, "work_function_eV": [5.83, 5.68], "mean_tensile_surface_stress_averaged_over_directions_N_per_m": 0.8, "outer_atoms_move_out_from_slab_middle_A": [{"O": -0.27}, {"O": -0.24}], "moment_within_spheres_of_topmost_atoms_μB": [{"Fe": 2.84}, {"Fe": 2.82}], "their_moment_within_spheres_in_the_crystal_μB": [{"Fe": 3.11}, {"Fe": 3.11}]}, "structure": {"cell": {"a": 7.609, "b": 7.61, "c": 7.623}, "sites": [["Sr", "2a", 0, 0, 0], ["Sr", "2a", 0, 0, 0.4993], ["Sr", "2b", 0.5, 0, 0.5003], ["Ca", "2b", 0.5, 0, 0.0025], ["Fe", "8f", 0.2518, 0.2499, 0.2501], ["O", "4c", 0.2415, 0, 0.2487], ["O", "4c", 0.2655, 0, 0.7544], ["O", "4d", 0, 0.2395, 0.7496], ["O", "4e", 0.5, 0.2362, 0.2467], ["O", "8f", 0.2533, 0.2491, 0.9999]], "relaxed_in": "r²SCAN", "starting_structure": "a calculated one from the Materials Project", "slab": {"atoms": 40, "thickness_A": 10.8, "surface_cell": {"a": 5.39, "b": 7.61, "gamma": 90.0}}}, "ground_state": {"method": "r²SCAN", "program": "dft", "energy_above_hull_meV_per_atom": 10, "magnetic_order": "ferromagnetic"}, "notes_on_the_results": {"notes": ["The cut breaks 22.0 Sr–O (2.64 to 2.75 Å), 9.8 Fe–O (1.90 to 1.91 Å) and 7.3 Ca–O (2.59 to 2.72 Å) bonds per nm², for the two new faces together.", "In r²SCAN+U (U = 2.5 eV on Fe) the crystal is a metal. Here it's relaxed and cut without the U, which our slabs keep only for closed shells, or for magnets with a clear gap. The slab's d or f electrons may still have settled in other orbitals than the crystal's, which isn't checked directly.", "Another cut of this face gives 1.08 J/m², as the mean of its two sides.", "The remaining notes are on the crystal's structure and ground state.", "The crystal's relaxation began in space group Pm with 20 atoms in the primitive cell, and ended within 0.03 Å of the higher symmetry of space group Amm2."]}, "run_times": {"this_property": ["The learned potential PET-OMat, first guess at the structure, which DFT may not use (20 atoms): 10 s on 4 vCPUs (AMD EPYC).", "The learned potential PET-OMat, screening and relaxations of candidate slabs, 4 runs: from 50 s (at most 96 atoms, 1 face) to 2.4 min (at most 96 atoms, 10 faces) on 16 vCPUs (Intel Xeon), summing to 5.7 min.", "r²SCAN relaxation in a fixed cell, 5 runs (spin-polarised, cell with vacuum, 6 steps): from 3.6 min (40 atoms, 35 k-points) to 8.3 min (80 atoms, 20 k-points) on 16 vCPUs (Intel Xeon), summing to 29 min.", "r²SCAN single point, 8 runs (spin-polarised): from 2.6 min (20 atoms, 1,089 k-points) to 15 min (80 atoms, 48 k-points, cell with vacuum) on 16 vCPUs (Intel Xeon), summing to 53 min.", "Together these used 24 vCPU-hours.", "These runs were for 5 cuts of its faces together."]}}